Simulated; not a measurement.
{"formula": "Sr2Ni5Cu5", "space_group": "Pmmm", "property": "Bader charges", "method": {"name": "r²SCAN, with Bader's analysis of the density", "program": "our DFT code", "known_error": "In our tests on over 100 crystals, our DFT code's and VASP's mean charges of an element differed by 0.01 e in the median, and by about 0.3 e at most, in perchlorates, where our DFT code's match a calculation with all the electrons."}, "notes": ["A Bader charge is not an oxidation state: in a salt it's usually smaller, and in an alloy it also counts how the atoms share the space.", "Our own script averages the atoms' charges, and gives any maximum of the density on a bond between two like atoms of a non-metal or metalloid to those atoms.", "Electrons between the atoms, as in an electride, count as an atom's unless the density has a maximum there."], "caution": "The crystal's structure or ground state is in some doubt; see the notes after the results.", "values": {"mean_charges_e": {"Sr": 1.31, "Ni": -0.29, "Cu": -0.23}, "mean_basin_volumes_Å3": {"Sr": 16.7, "Ni": 14.0, "Cu": 14.7}}, "structure": {"cell": {"a": 3.932, "b": 5.149, "c": 8.722}, "sites": [["Sr", "1a", 0, 0, 0], ["Sr", "1g", 0, 0.5, 0.5], ["Ni", "1d", 0.5, 0, 0.5], ["Ni", "2q", 0, 0, 0.3442], ["Ni", "2r", 0, 0.5, 0.1637], ["Cu", "1f", 0.5, 0.5, 0], ["Cu", "4v", 0.5, 0.2491, 0.2523]], "relaxed_in": "r²SCAN", "starting_structure": "a calculated one from the Alexandria database"}, "ground_state": {"method": "r²SCAN", "program": "our DFT code", "energy_above_hull_meV_per_atom": 43, "magnetic_order": "ferromagnetic", "kind_of_order_is_decided_in_this_method": false}, "notes_on_the_results": {"notes": ["The remaining notes are on the crystal's structure and ground state.", "Another structure of this formula, one from Alexandria in space group Pmmm too but with its atoms arranged differently, lies 30 meV per atom below the crystal.", "The magnetic order is undecided, since the lowest states are too close to rank with confidence. DFT often gives a metal weak moments that the real one lacks, so this one's may not be real."]}, "run_times": {"this_property": ["Our DFT code, r²SCAN single point with Bader charges (12 atoms, 504 k-points, spin-polarised): 2.4 min on 16 vCPUs (Intel Xeon)."]}}